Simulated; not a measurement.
{"material": "Co(0001) on YVO₄(110) (zircon structure)", "family": "metal films on oxides and halides", "design": {"metal": "Co(0001)", "substrate": "YVO4(110)"}, "interface": "Co(0001) on YVO₄(110) (zircon structure)", "metal_structure": "hcp", "model": "A clean film on a clean face, at 0 K. It is strained to a common cell with at least six of its atoms to a layer, and never to a smaller one or a multiple of that, even where the two lattices match, so it usually meets the face at many different sites. The work of adhesion is the work to part them, or twice the metal's surface energy if that is less. The contact angle follows from it by the Young–Dupré equation.", "method": "r²SCAN+rVV10 with PAW at 450 eV, in the DFT code. The learned potential PET-MAD searched for the face's reconstruction and the film's placing, and DFT relaxed the lowest that it found, with the ceramic's lower half held and the film's outer layers rigid. There is no dipole correction. Each material's crystal and surface energy, and an insulator's band edges, were calculated once beforehand, and aren't among this design's timed runs.", "check_against_measurements": {"summary": "The work of adhesion was compared with published wetting, mostly read at second hand (Harding 1970, Ogino 1973, Li 1992, Gladkikh 2015, and others). Nearly all is of liquid drops, whose works were divided by 0.78, the median ratio of the liquids' measured tensions to the calculated surface energies. On 46 pairs, changes were 0.73 J/m² off, against 0.84 for predicting none, but changes of substrate alone were no better than predicting none, and Fe, Co and Ni on silica came out about 1 J/m² too low. So the least change is supported only for a change of metal. A single contact angle, fitted to all pairs, does better, at 0.60. Pairs that reacted in the laboratory were left out, though some are allowed here, such as Ti on MgO. The angle was not scored, and the height and the barrier are unchecked. Three pairs that were found later, on Y₂O₃ and BaTiO₃, were missed by 0.4 to 0.6 J/m², and leave those figures nearly as they are. Only 16 of the listed crystals were compared, so the rest are unchecked, as are films of Sb, Bi and compounds.", "properties": {"work of adhesion": {"bar": "missed, with an error in a change of 0.73 J/m² where at most 0.45 was allowed, and 73% of signs right where 80% were needed", "least_change_taken_as_resolved": "0.8 J/m²"}}, "failed": {"a work of adhesion's change between two substrates": "an error in a change of 0.68 J/m², against a bar of 0.45 and 0.60 for predicting no change"}}, "warnings": ["A barrier below about 1 eV may be no barrier at all, since r²SCAN's Fermi level stops near its own conduction edge, which lies up to 0.8 eV below HSE06's.", "The pair was screened for reactions by a potential with no spin, which can miss this metal's.", "There is no Hubbard U, and no spin unless the metal is a magnet, so electrons that pass to the oxide's cations are poorly described."], "work_of_adhesion_J_per_m2": 1.11, "work_to_part_J_per_m2": 1.11, "work_to_part_before_sides_relax_J_per_m2": 1.72, "work_to_part_by_PET_MAD_J_per_m2": 1.26, "given_back_as_sides_relax_J_per_m2": {"film": 0.14, "ceramic": 0.48}, "contact_angle_degrees": 124, "metal_surface_energy_J_per_m2": 2.55, "ceramic_surface_energy_mean_of_both_faces_J_per_m2": 1.07, "first_layer_above_highest_ceramic_atom_angstrom": 1.57, "first_layer_to_nearest_ceramic_atom": {"Co–O": {"least_angstrom": 1.93, "mean_angstrom": 2.45, "film_atoms": 18, "film_atoms_near_the_least": 10, "near_means_within_angstrom": 0.35}, "Co–Y": {"least_angstrom": 2.92, "mean_angstrom": 3.56, "film_atoms": 18, "film_atoms_near_the_least": 6, "near_means_within_angstrom": 0.35}, "Co–V": {"least_angstrom": 2.55, "mean_angstrom": 3.32, "film_atoms": 18, "film_atoms_near_the_least": 5, "near_means_within_angstrom": 0.35}}, "in_the_top_angstrom_of_a_cell_of_the_bare_face": "2 O and 1 V", "area_angstrom2": 94.5, "film_principal_strains": [0.041, -0.041], "angle_as_laid_between_film_shortest_in_plane_bond_and_face_shortest_repeat_degrees": 14.2, "k_mesh": [4, 2, 1], "electron_barrier_with_HSE06_edges_eV": 0.49, "ceramic_HSE06_gap_on_its_mesh_eV": 4.5, "barrier_range_over_the_middle_atoms_eV": 0.39, "barrier_definition": "The bulk's HSE06 conduction edge, lined up on the electrostatic potential at the slab's middle atoms, less the slab's r²SCAN+rVV10 Fermi level. The range is the span of those atoms' line-ups. That span is between single sites of a thin, relaxed slab, and isn't the mean's error. In 173 test designs the innermost atoms alone moved the mean by at most about 0.25 eV.", "bulk_HSE06_and_r2SCAN_edges_seconds_on_16_CPUs": 278, "crystals": ["YVO₄ is indexed in I41/amd, with a = 7.105 Å, c = 6.272 Å, as DFT relaxed it. It started from the Crystallography Open Database's entry 9009764, which PET-MAD relaxed first."], "structure_relaxed_by_PET_MAD": {"cell_angstrom": [[3.321, 5.32, 0.0], [-14.445, 5.32, 0.0], [0.0, 0.0, 27.928]], "elements": ["O", "O", "O", "O", "O", "O", "Y", "Y", "Y", "V", "V", "V", "O", "O", "O", "O", "O", "O", "O", "O", "O", "O", "O", "O", "Y", "Y", "Y", "V", "V", "V", "O", "O", "O", "O", "O", "O", "O", "O", "O", "O", "O", "O", "Y", "Y", "Y", "V", "V", "V", "O", "O", "O", "O", "O", "O", "O", "O", "O", "O", "O", "O", "Y", "Y", "Y", "V", "V", "V", "O", "O", "O", "O", "O", "O", "Co", "Co", "Co", "Co", "Co", "Co", "Co", "Co", "Co", "Co", "Co", "Co", "Co", "Co", "Co", "Co", "Co", "Co", "Co", "Co", "Co", "Co", "Co", "Co", "Co", "Co", "Co", "Co", "Co", "Co", "Co", "Co", "Co", "Co", "Co", "Co", "Co", "Co", "Co", "Co", "Co", "Co", "Co", "Co", "Co", "Co", "Co", "Co", "Co", "Co", "Co", "Co", "Co", "Co", "Co", "Co", "Co", "Co", "Co", "Co", "Co", "Co", "Co", "Co", "Co", "Co", "Co", "Co", "Co", "Co", "Co", "Co"], "positions_angstrom": [[-5.544, 6.772, 5.5], [-11.466, 6.772, 5.5], [-2.943, 1.452, 5.5], [-8.184, 9.192, 5.501], [0.339, 3.871, 5.501], [-5.583, 3.871, 5.501], [-9.826, 7.982, 6.578], [-1.302, 2.661, 6.578], [-7.224, 2.661, 6.578], [-5.565, 5.322, 6.372], [-11.487, 5.322, 6.372], [0.357, 5.322, 6.372], [-4.141, 5.684, 7.326], [-10.063, 5.684, 7.326], [1.782, 5.684, 7.326], [-12.914, 4.96, 7.323], [-1.069, 4.96, 7.323], [-6.992, 4.96, 7.323], [-8.25, 7.56, 8.087], [0.273, 2.24, 8.087], [-5.649, 2.24, 8.087], [-5.48, 8.402, 8.085], [-11.402, 8.402, 8.085], [-2.879, 3.082, 8.085], [-8.525, 5.32, 8.95], [3.319, 5.32, 8.95], [-2.603, 5.32, 8.95], [-6.864, 7.98, 9.0], [1.659, 2.66, 9.0], [-4.263, 2.66, 9.0], [-6.654, 6.565, 9.915], [-12.576, 6.565, 9.915], [-0.731, 6.565, 9.915], [-10.393, 4.076, 9.915], [1.451, 4.076, 9.915], [-4.471, 4.076, 9.915], [-10.023, 9.398, 10.591], [-1.494, 4.071, 10.568], [-7.401, 4.075, 10.58], [-3.653, 6.544, 10.621], [-9.599, 6.559, 10.63], [-1.07, 1.222, 10.602], [-5.573, 5.324, 11.535], [-11.502, 5.336, 11.522], [0.359, 5.319, 11.509], [-9.829, 7.989, 11.515], [-1.303, 2.655, 11.481], [-3.885, 7.979, 11.493], [-8.483, 8.482, 12.466], [0.054, 3.123, 12.423], [-5.879, 3.136, 12.471], [-5.305, 7.524, 12.334], [-11.235, 7.542, 12.388], [-2.702, 2.201, 12.352], [-9.936, 5.038, 13.317], [1.932, 4.905, 13.296], [-3.997, 4.918, 13.282], [-7.186, 5.842, 13.269], [-13.09, 5.73, 13.282], [-1.223, 5.777, 13.178], [-6.805, 8.039, 13.87], [1.629, 2.65, 13.91], [-4.237, 2.649, 13.927], [-8.526, 5.326, 14.263], [-0.008, -0.029, 14.263], [-2.545, 5.256, 14.168], [-8.183, 3.662, 14.648], [-10.898, 8.905, 14.922], [-2.22, 3.608, 14.681], [-8.488, 7.136, 15.214], [-0.208, 1.618, 15.04], [-2.741, 6.89, 15.052], [-8.604, 14.594, 16.496], [-10.523, 13.074, 16.583], [-12.473, 11.696, 16.484], [-10.983, 15.496, 16.583], [-13.035, 14.092, 16.51], [-14.82, 12.504, 16.721], [-13.44, 16.425, 16.536], [-15.368, 14.897, 16.656], [-17.206, 13.427, 16.556], [-15.904, 17.255, 16.622], [-17.673, 15.752, 16.635], [-19.643, 14.309, 16.479], [-18.287, 18.098, 16.604], [-20.23, 16.661, 16.565], [-22.08, 15.202, 16.609], [-20.709, 19.062, 16.259], [-22.611, 17.507, 16.676], [-9.944, 10.729, 16.686], [-11.476, 10.638, 18.485], [-10.009, 14.438, 18.432], [-11.977, 13.023, 18.49], [-13.791, 11.465, 18.492], [-12.442, 15.374, 18.449], [-14.319, 13.882, 18.519], [-16.263, 12.414, 18.545], [-14.828, 16.257, 18.515], [-16.764, 14.744, 18.5], [-18.681, 13.301, 18.481], [-17.249, 17.116, 18.486], [-19.197, 15.66, 18.485], [-21.052, 14.14, 18.453], [-19.715, 18.04, 18.516], [-21.557, 16.507, 18.512], [-23.458, 15.021, 18.505], [-22.031, 18.911, 18.481], [-9.545, 12.109, 18.536], [-8.606, 14.622, 20.425], [-10.516, 13.144, 20.425], [-12.425, 11.666, 20.425], [-11.014, 15.509, 20.425], [-12.923, 14.031, 20.425], [-14.833, 12.553, 20.425], [-13.421, 16.395, 20.425], [-15.331, 14.918, 20.425], [-17.24, 13.44, 20.425], [-15.829, 17.282, 20.425], [-17.738, 15.804, 20.425], [-19.648, 14.326, 20.425], [-18.236, 18.169, 20.425], [-20.146, 16.691, 20.425], [-22.055, 15.213, 20.425], [-20.644, 19.056, 20.425], [-22.553, 17.578, 20.425], [-10.018, 10.779, 20.425], [-11.456, 10.582, 22.428], [-10.045, 14.425, 22.428], [-11.955, 12.947, 22.428], [-13.864, 11.469, 22.428], [-12.453, 15.312, 22.428], [-14.362, 13.834, 22.428], [-16.272, 12.356, 22.428], [-14.86, 16.198, 22.428], [-16.77, 14.72, 22.428], [-18.679, 13.243, 22.428], [-17.268, 17.085, 22.428], [-19.177, 15.607, 22.428], [-21.087, 14.129, 22.428], [-19.675, 17.972, 22.428], [-21.585, 16.494, 22.428], [-23.494, 15.016, 22.428], [-22.083, 18.858, 22.428], [-9.547, 12.06, 22.428]]}, "structure_relaxed_by_DFT": {"cell_angstrom": [[3.321, 5.32, 0.0], [-14.445, 5.32, 0.0], [0.0, 0.0, 27.928]], "elements": ["O", "O", "O", "O", "O", "O", "Y", "Y", "Y", "V", "V", "V", "O", "O", "O", "O", "O", "O", "O", "O", "O", "O", "O", "O", "Y", "Y", "Y", "V", "V", "V", "O", "O", "O", "O", "O", "O", "O", "O", "O", "O", "O", "O", "Y", "Y", "Y", "V", "V", "V", "O", "O", "O", "O", "O", "O", "O", "O", "O", "O", "O", "O", "Y", "Y", "Y", "V", "V", "V", "O", "O", "O", "O", "O", "O", "Co", "Co", "Co", "Co", "Co", "Co", "Co", "Co", "Co", "Co", "Co", "Co", "Co", "Co", "Co", "Co", "Co", "Co", "Co", "Co", "Co", "Co", "Co", "Co", "Co", "Co", "Co", "Co", "Co", "Co", "Co", "Co", "Co", "Co", "Co", "Co", "Co", "Co", "Co", "Co", "Co", "Co", "Co", "Co", "Co", "Co", "Co", "Co", "Co", "Co", "Co", "Co", "Co", "Co", "Co", "Co", "Co", "Co", "Co", "Co", "Co", "Co", "Co", "Co", "Co", "Co", "Co", "Co", "Co", "Co", "Co", "Co"], "positions_angstrom": [[-5.544, 6.772, 5.5], [-11.466, 6.772, 5.5], [-2.943, 1.452, 5.5], [-8.184, 9.192, 5.501], [0.339, 3.871, 5.501], [-5.583, 3.871, 5.501], [-9.826, 7.982, 6.578], [-1.302, 2.661, 6.578], [-7.224, 2.661, 6.578], [-5.565, 5.322, 6.372], [-11.487, 5.322, 6.372], [0.357, 5.322, 6.372], [-4.141, 5.684, 7.326], [-10.063, 5.684, 7.326], [1.782, 5.684, 7.326], [-12.914, 4.96, 7.323], [-1.069, 4.96, 7.323], [-6.992, 4.96, 7.323], [-8.25, 7.56, 8.087], [0.273, 2.24, 8.087], [-5.649, 2.24, 8.087], [-5.48, 8.402, 8.085], [-11.402, 8.402, 8.085], [-2.879, 3.082, 8.085], [-8.525, 5.32, 8.95], [3.319, 5.32, 8.95], [-2.603, 5.32, 8.95], [-6.864, 7.98, 9.0], [1.659, 2.66, 9.0], [-4.263, 2.66, 9.0], [-6.654, 6.565, 9.915], [-12.576, 6.565, 9.915], [-0.731, 6.565, 9.915], [-10.393, 4.076, 9.915], [1.451, 4.076, 9.915], [-4.471, 4.076, 9.915], [-10.022, 9.393, 10.528], [-1.494, 4.068, 10.514], [-7.401, 4.077, 10.534], [-3.652, 6.552, 10.57], [-9.592, 6.562, 10.568], [-1.066, 1.226, 10.559], [-5.571, 5.332, 11.543], [-11.504, 5.337, 11.527], [0.37, 5.322, 11.521], [-9.825, 7.988, 11.459], [-1.304, 2.66, 11.439], [-3.875, 7.984, 11.453], [-8.473, 8.472, 12.402], [0.05, 3.122, 12.379], [-5.862, 3.13, 12.418], [-5.286, 7.549, 12.306], [-11.234, 7.553, 12.321], [-2.703, 2.218, 12.307], [-9.944, 5.059, 13.243], [1.903, 4.901, 13.243], [-4.037, 4.933, 13.234], [-7.148, 5.851, 13.18], [-13.077, 5.711, 13.199], [-1.214, 5.788, 13.1], [-6.81, 8.062, 13.825], [1.619, 2.612, 13.846], [-4.228, 2.654, 13.886], [-8.515, 5.373, 14.161], [-0.005, -0.075, 14.19], [-2.562, 5.286, 14.076], [-8.212, 3.722, 14.614], [-10.948, 8.852, 14.816], [-2.249, 3.641, 14.602], [-8.476, 7.069, 15.057], [-0.131, 1.573, 14.968], [-2.698, 6.891, 14.942], [-8.578, 14.597, 16.538], [-10.522, 13.121, 16.623], [-12.433, 11.669, 16.539], [-10.976, 15.478, 16.669], [-13.018, 14.089, 16.486], [-14.76, 12.458, 16.836], [-13.48, 16.431, 16.57], [-15.354, 14.893, 16.766], [-17.203, 13.433, 16.567], [-15.881, 17.261, 16.722], [-17.723, 15.747, 16.741], [-19.698, 14.315, 16.511], [-18.287, 18.114, 16.661], [-20.23, 16.675, 16.619], [-22.088, 15.198, 16.713], [-20.664, 19.1, 16.279], [-22.545, 17.533, 16.758], [-9.976, 10.794, 16.738], [-11.45, 10.724, 18.577], [-9.976, 14.528, 18.585], [-11.955, 13.116, 18.523], [-13.777, 11.566, 18.68], [-12.423, 15.469, 18.548], [-14.281, 13.968, 18.624], [-16.267, 12.518, 18.607], [-14.816, 16.346, 18.614], [-16.736, 14.842, 18.655], [-18.669, 13.408, 18.533], [-17.251, 17.214, 18.634], [-19.194, 15.746, 18.571], [-21.038, 14.229, 18.584], [-19.696, 18.122, 18.56], [-21.561, 16.605, 18.643], [-23.491, 15.12, 18.604], [-22.032, 18.995, 18.529], [-9.52, 12.198, 18.638], [-8.626, 14.614, 20.64], [-10.535, 13.136, 20.64], [-12.445, 11.658, 20.64], [-11.033, 15.5, 20.64], [-12.943, 14.022, 20.64], [-14.852, 12.545, 20.64], [-13.441, 16.387, 20.64], [-15.35, 14.909, 20.64], [-17.26, 13.431, 20.64], [-15.848, 17.274, 20.64], [-17.758, 15.796, 20.64], [-19.667, 14.318, 20.64], [-18.256, 18.161, 20.64], [-20.165, 16.683, 20.64], [-22.075, 15.205, 20.64], [-20.663, 19.047, 20.64], [-22.573, 17.569, 20.64], [-10.037, 10.771, 20.64], [-11.476, 10.574, 22.643], [-10.064, 14.417, 22.643], [-11.974, 12.939, 22.643], [-13.884, 11.461, 22.643], [-12.472, 15.303, 22.643], [-14.382, 13.826, 22.643], [-16.291, 12.348, 22.643], [-14.88, 16.19, 22.643], [-16.789, 14.712, 22.643], [-18.699, 13.234, 22.643], [-17.287, 17.077, 22.643], [-19.197, 15.599, 22.643], [-21.106, 14.121, 22.643], [-19.695, 17.964, 22.643], [-21.604, 16.486, 22.643], [-23.514, 15.008, 22.643], [-22.102, 18.85, 22.643], [-9.566, 12.052, 22.643]]}, "run_times": ["search of a film's placings with PET-MAD (144 atoms): 146 s on 16 vCPUs (AMD EPYC).", "r²SCAN+rVV10 relaxation of a slab (144 atoms): 1,413 s on 60 vCPUs (Intel Xeon).", "r²SCAN+rVV10 relaxation of a slab, 4 runs (72 atoms): 29 to 2,218 s each on 16 vCPUs (AMD EPYC).", "r²SCAN+rVV10 levels of a slab (144 atoms): 226 s on 60 vCPUs (Intel Xeon)."]}